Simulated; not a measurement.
{"formula": "FeGeO3", "space_group": "C2/c", "property": "magnetic ground state among collinear orders", "method": {"name": "r²SCAN+U (U = 2.5 eV on Fe)", "program": "dft", "known_error": "On oxides and halides with a U in our tests, it told rightly whether a magnet has a net moment or is an antiferromagnet in 158 of 184, missed measured ordered moments by 0.3 μB on average, and gave an order to 10 of 11 that really have none."}, "notes": ["The moments are spins alone, and a site's is that within a sphere whose radius is about 0.4 of its atom's shortest bond.", "A label such as Fe1 counts that element's sites, in the structure's order.", "In our tests on oxides, the gap in r²SCAN with a U missed measured ones by 0.5 eV on average, and was about as often too wide as too narrow."], "caution": "Some of these results are doubtful; see the notes after them.", "structure": {"cell": {"a": 9.822, "b": 9.163, "c": 5.212, "beta": 101.8}, "sites": [["Fe", "4e", 0, 0.0915, 0.25], ["Fe", "4e", 0, 0.7296, 0.25], ["Ge", "8f", 0.1993, 0.4078, 0.2834], ["O", "8f", 0.1159, 0.2596, 0.1186], ["O", "8f", 0.1195, 0.09, 0.6415], ["O", "8f", 0.1412, 0.4346, 0.5851]], "relaxed_in": "r²SCAN+U (U = 2.5 eV on Fe)", "starting_structure": "a measured one from the Crystallography Open Database"}, "values": {"magnetic_order": "antiferromagnetic", "kind_of_order_is_decided_in_this_method": true, "net_moment_μB_per_formula_unit": 0.0, "site_moments_μB": {"Fe1": [3.49, -3.49], "Fe2": [3.42, -3.42], "O1": [0.06, -0.06], "O2": [0.07, -0.07]}, "list_of_orders": [{"order": "the ground state's order (spins opposed in none of the Fe1–Fe2 pairs at 3.08 Å, none of the Fe1–Fe1 pairs at 3.10 Å, none of the Fe2–Fe2 pairs at 4.95 Å and all of the Fe1–Fe2 pairs at 5.07 Å)", "energy_meV_per_magnetic_atom": -3.2}, {"order": "spins opposed in none of the Fe1–Fe2 pairs at 3.08 Å, none of the Fe1–Fe1 pairs at 3.10 Å, all of the Fe2–Fe2 pairs at 4.95 Å and half of the Fe1–Fe2 pairs at 5.07 Å", "energy_meV_per_magnetic_atom": -2.3}, {"order": "parallel spins", "energy_meV_per_magnetic_atom": 0}, {"order": "spins opposed in all of the Fe1–Fe2 pairs at 3.08 Å, none of the Fe1–Fe1 pairs at 3.10 Å, none of the Fe2–Fe2 pairs at 4.95 Å and all of the Fe1–Fe2 pairs at 5.07 Å", "energy_meV_per_magnetic_atom": 1.9}]}, "measured": ["The measured magnetic order is antiferromagnetic, at 4 K, by neutron diffraction, on a powder (Redhammer et al., American Mineralogist, 2012).", "A real order can be non-collinear, or repeat over a longer distance than any of the few arrangements that are calculated."], "ground_state": {"method": "r²SCAN+U", "program": "dft", "energy_above_hull_meV_per_atom": 8}, "notes_on_the_results": {"notes": ["By their coarse meshes of k-points, the list's energies can be several meV off.", "Spins are parallel out to 4.95 Å, and opposed in all of the Fe1–Fe2 pairs at 5.07 Å and in all of the Fe2–Fe2 pairs at 5.08 Å. The spins form alternating (100) layers, 4.8 Å apart.", "This is the lowest state found from 23 collinear starts. The list's distances and energies, per Fe, are from rougher runs with fewer k-points, on the structure relaxed from parallel spins. With the full k-points, and relaxed only where that promised a gain, this state lies 3.2 meV per Fe below parallel spins. The list leaves out further states, from +0.6 up.", "The electrons with a U may settle in several states, and this is the lowest that a search found in this cell."]}}